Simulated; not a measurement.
{"formula": "C13H14O3S2", "space_group": "P2_1", "property": "Bader charges", "method": {"name": "r²SCAN+rVV10, with Bader's analysis of the density", "program": "our DFT code", "known_error": "In our tests on over 100 crystals, our DFT code's and VASP's mean charges of an element differed by 0.01 e in the median, and by about 0.3 e at most, in perchlorates, where our DFT code's match a calculation with all the electrons."}, "notes": ["Sites are numbered by element in the order of the structure's list, and are given only where an element's atoms differ by 0.05 e or more.", "A Bader charge is not an oxidation state: in a salt it's usually smaller, and in an alloy it also counts how the atoms share the space.", "Our own script averages the atoms' charges, and gives any maximum of the density on a bond between two like atoms of a non-metal or metalloid to those atoms.", "The remaining notes are on the crystal's structure and ground state.", "In a crystal of molecules, the gap in r²SCAN+rVV10 was typically 35 to 45% narrower than by G₀W₀ in our tests."], "structure": {"cell": {"a": 8.469, "b": 5.902, "c": 12.976, "beta": 99.17}, "sites": [["C", "2a", 0.0396, 0, 0.3187], ["C", "2a", 0.0572, 0.2089, 0.3689], ["C", "2a", 0.0693, 0.7945, 0.587], ["C", "2a", 0.1022, 0.3764, 0.6878], ["C", "2a", 0.1527, 0.2531, 0.0086], ["C", "2a", 0.1903, 0.2077, 0.1246], ["C", "2a", 0.2122, 0.6741, 0.5916], ["C", "2a", 0.2265, 0.4639, 0.6423], ["C", "2a", 0.2613, 0.1409, 0.9441], ["C", "2a", 0.3479, 0.7674, 0.5435], ["C", "2a", 0.3878, 0.8785, 0.8314], ["C", "2a", 0.3954, 0.2296, 0.9123], ["C", "2a", 0.4676, 0.0802, 0.8481], ["H", "2a", 0.0278, 0.2114, 0.9799], ["H", "2a", 0.0566, 0.9577, 0.5482], ["H", "2a", 0.1141, 0.2139, 0.7272], ["H", "2a", 0.1134, 0.3089, 0.1664], ["H", "2a", 0.1677, 0.3032, 0.3731], ["H", "2a", 0.164, 0.4365, 0.9996], ["H", "2a", 0.3149, 0.2433, 0.1549], ["H", "2a", 0.3375, 0.3696, 0.6475], ["H", "2a", 0.3264, 0.9428, 0.519], ["H", "2a", 0.3647, 0.6695, 0.4744], ["H", "2a", 0.4155, 0.734, 0.7865], ["H", "2a", 0.4396, 0.398, 0.9344], ["H", "2a", 0.4261, 0.6191, 0.1848], ["H", "2a", 0.4602, 0.757, 0.5979], ["O", "2a", 0.1606, 0.9682, 0.143], ["O", "2a", 0.1839, 0.648, 0.2566], ["O", "2a", 0.345, 0.9929, 0.309], ["S", "2a", 0.1974, 0.8901, 0.2616], ["S", "2a", 0.2254, 0.8713, 0.8946]], "relaxed_in": "r²SCAN+rVV10", "starting_structure": "a measured one from the Crystallography Open Database"}, "values": {"mean_charges_e": {"C": -0.04, "H": 0.07, "O": -1.33, "S": 1.74}, "charges_of_unlike_sites_e": {"C1": -0.22, "C2": -0.02, "C3": -0.03, "C4": -0.02, "C5": 0.06, "C6": 0.4, "C7": -0.01, "C8": -0.03, "C9": -0.24, "C10": -0.02, "C11": -0.3, "C12": -0.02, "C13": -0.01, "H1": 0.05, "H2": 0.07, "H3": 0.1, "H4": 0.08, "H5": 0.1, "H6": 0.05, "H7": 0.07, "H8": 0.07, "H9": 0.03, "H10": 0.04, "H11": 0.11, "H12": 0.08, "H13": 0.09, "H14": 0.05, "O1": -1.23, "O2": -1.38, "O3": -1.38, "S1": 3.25, "S2": 0.23}, "mean_basin_volumes_Å3": {"C": 10.8, "H": 6.5, "O": 17.1, "S": 15.5}}, "ground_state": {"method": "r²SCAN+rVV10", "program": "our DFT code", "energy_above_hull_meV_per_atom": 193, "magnetic_order": "none"}, "notes_on_the_results": {"notes": ["The basins leave out 2% of the cell, where the density is under 0.001 electrons per bohr³."]}, "run_times": {"this_property": ["Our DFT code, r²SCAN+rVV10 single point with Bader charges (64 atoms, 72 k-points): 73 s on 16 vCPUs (Intel Xeon)."]}}